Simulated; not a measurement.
{"reaction": "[BH2(vinyl)]2 → 2 BH2(vinyl)", "what": "Splitting the dimer of vinylborane, in the gas", "ligands": {"vinyl": "vinyl"}, "about": "Each species is calculated as one uncharged molecule in vacuum, in its lowest form found, whatever its form in a real solid, liquid or vapour. Molecules are chosen to fill series, and some have never been made.", "series": ["Splitting the dimer of MH2(vinyl), in the gas", "Splitting the dimer of B(vinyl)Z2, in the gas", "Splitting the dimer of BH2Z, in the gas"], "method": {"program": "The DFT code, in Gaussian basis sets, with all electrons and scalar relativity (X2C).", "structures": "Shapes, conformers and spins were searched with the learned potential OrbMol-v2. The lowest few of each spin were then relaxed in PBE0-D3(BJ), which also gave the harmonic vibrations. That used x2c-TZVPPall on C and H, and the energies' basis on other atoms.", "energies": "Single points on those structures, each with a search for lower electronic states, in x2c-TZVPPall (quadruple zeta from K on) with added diffuse functions, and with no counterpoise correction. Open shells are unrestricted, and so is a singlet where that lowers it. Each species has the spin that is lowest in ωB97M-V, which is the main method. ωB97M(2) is a double hybrid.", "CCSD(T)": "On restricted Hartree–Fock orbitals, in x2c-TZVPPall, plus MP2's change on going to x2c-QZVPPall with added diffuse functions. Hf to Hg instead have cc-pwCVTZ-PP and cc-pwCVQZ-PP, with core potentials. The valence is correlated, with any shells just under it, and the rest is frozen. It isn't extrapolated to a complete basis.", "thermal_terms": "An ideal gas at 1 bar, of rigid rotors with PBE0-D3(BJ)'s unscaled harmonic vibrations. The entropy of modes under about 100 cm⁻¹ is damped by Grimme's formula. Only one conformer counts, so entropies and free energies of floppy molecules are rough. All the methods share these terms, and the spin–orbit shift.", "charges_and_bond_orders": "Intrinsic charges and spin populations come from the DFT code's own form of intrinsic atomic orbitals, and bond orders are Wiberg–Mayer indices in similar orbitals.", "spin_orbit_coupling": "Only degenerate radicals' first-order lowering is counted, from their PBE0 orbitals, or for a free atom from the DFT code's built-in PBE atom."}, "check_against_measurements": "This reaction counts as unchecked, as the check had too few cases like it. On 20 measured enthalpies of splitting dimers (halides of Li, Na, K, Al, Ga, In, Sn and Fe, and Al2Me6), ωB97M-V is off by a mean of 5 kJ/mol (3.1%), and passes the marks that were set beforehand.", "check_of_the_search": "Of 139 random reactions that were searched again, with 2.5 times the effort and other random starts, 0 of 263 species and 2 of 32 saddles came out over 4 kJ/mol lower. The largest fall in a barrier was 41 kJ/mol (13%). The reaction enthalpies moved by a mean of 0.1 kJ/mol (0.04%). That leaves out 1 whose repeat hadn't ended.", "products_less_reactants": {"enthalpy_at_298_K_kJ_per_mol": {"ωB97M-V": 118.0, "PBE0-D3(BJ)": 142.9, "r²SCAN-D4": 137.2, "ωB97M(2)": 120.0, "CCSD(T)": 118.1}, "agreement": "The 5 values agree on its sign. They span 25 kJ/mol, or 21% of ωB97M-V's.", "its_parts_kJ_per_mol": {"ωB97M-V electronic energy": 132.4, "spin–orbit shift": 0.0, "PBE0-D3(BJ) zero-point energy": -18.4, "heating to 298 K": 4.0}, "PBE0-D3(BJ)_entropy_at_298_K_J_per_mol_K": 184, "ωB97M-V_Gibbs_energy_at_1_bar_kJ_per_mol": {"298 K": 63, "500 K": 24, "700 K": -14}, "D3(BJ)_dispersion's_part_of_PBE0's_value_kJ_per_mol": 8.5}, "ceilings_on_the_rate": {"method": "A rough ceiling, as no path was searched: the equilibrium constant, times the rate at which the two products would rejoin if every collision of hard spheres 5 Å across did so, and at most kT/h. A barrier to rejoining, a change of spin or the need to line up makes the real rate lower, perhaps by powers of ten. It's the forward rate alone, in the high-pressure limit, so a small molecule at a reactor's pressure can be far slower, and a surface far faster. The rates aren't checked against measurements, and an error of 10 kJ/mol changes one 8-fold at 300 °C. The methods share their entropies, whose error can be tenfold too, and isn't in the spread.", "200 °C": {"log10_of_the_rate_per_s": {"ωB97M-V": 6.4, "PBE0-D3(BJ)": 3.6, "r²SCAN-D4": 4.2, "ωB97M(2)": 6.1, "CCSD(T)": 6.4}, "spread_across_methods_in_powers_of_ten": 2.7, "in_ωB97M-V": {"set_by": "the products' parting", "ΔH_kJ_per_mol": 118, "log10_of_the_prefactor_of_exp(−ΔH/RT)_per_s": 19.4}}, "300 °C": {"log10_of_the_rate_per_s": {"ωB97M-V": 8.7, "PBE0-D3(BJ)": 6.4, "r²SCAN-D4": 6.9, "ωB97M(2)": 8.5, "CCSD(T)": 8.6}, "spread_across_methods_in_powers_of_ten": 2.3, "in_ωB97M-V": {"set_by": "the products' parting", "ΔH_kJ_per_mol": 118, "log10_of_the_prefactor_of_exp(−ΔH/RT)_per_s": 19.4}}, "400 °C": {"log10_of_the_rate_per_s": {"ωB97M-V": 10.3, "PBE0-D3(BJ)": 8.3, "r²SCAN-D4": 8.8, "ωB97M(2)": 10.1, "CCSD(T)": 10.3}, "spread_across_methods_in_powers_of_ten": 1.9, "in_ωB97M-V": {"set_by": "the products' parting", "ΔH_kJ_per_mol": 117, "log10_of_the_prefactor_of_exp(−ΔH/RT)_per_s": 19.3}}}, "species": [{"species": "[BH2(vinyl)]2", "name": "vinylborane dimer", "formula": "C4H10B2", "spin": "singlet", "starts_relaxed": {"by the learned potential": 64, "by DFT, until clearly higher": 2}, "in_PBE0-D3(BJ)": {"bonds_to_the_centre": [{"ligand": "H", "count": 2, "distances_Å": {"B–H": 1.195}, "bond_order": 0.96, "relaxed_force_constant_N_per_m": 372, "ligand's_intrinsic_charge_e": 0.04}, {"ligand": "H", "count": 2, "binds": "bridging", "distances_Å": {"B–H": [1.321, 1.321]}, "sum_of_those_bonds'_orders": 0.91, "ligand's_intrinsic_charge_e": 0.17}, {"ligand": "vinyl", "count": 2, "distances_Å": {"B–C": 1.554}, "bond_order": 1.04, "relaxed_force_constant_N_per_m": 400, "ligand's_intrinsic_charge_e": -0.09}], "angles_degrees": {"C–B–H": [111, 121], "H–B–H": [96, 108]}, "distance_between_the_centres_Å": 1.773, "bond_order_between_the_centres": 0.66, "centre's_charge_e": {"intrinsic": -0.12, "Bader": 1.87}, "dipole_moment_D": 0.0, "highest_filled_level_eV": -7.61, "orbital_gap_eV": 6.13, "zero_point_energy_kJ_per_mol": 347.7, "entropy_at_298_K_J_per_mol_K": 346, "strongest_harmonic_infrared_bands_[cm⁻¹,km/mol]": [[1094, 142], [1450, 88], [1666, 790], [1716, 500], [2621, 145]], "atoms_Å": "B 0.000 0.000 0.000; H 0.772 -0.296 -0.863; H 0.277 1.233 0.383; C -2.043 -0.681 -1.327; C -1.529 -0.189 -0.200; H -3.110 -0.814 -1.470; H -1.403 -0.972 -2.154; H -2.220 0.085 0.596; B 0.681 0.656 1.500; H -0.091 0.952 2.363; H 0.404 -0.577 1.117; C 2.723 1.338 2.827; C 2.210 0.845 1.701; H 2.084 1.629 3.654; H 3.791 1.471 2.971; H 2.901 0.570 0.905"}}, {"species": "BH2(vinyl)", "name": "vinylborane", "formula": "C2H5B", "spin": "singlet", "starts_relaxed": {"by the learned potential": 32, "by DFT, until clearly higher": 3}, "in_PBE0-D3(BJ)": {"bonds_to_the_centre": [{"ligand": "H", "count": 2, "distances_Å": {"B–H": 1.198}, "bond_order": 0.98, "relaxed_force_constant_N_per_m": 368, "ligand's_intrinsic_charge_e": 0.01}, {"ligand": "vinyl", "count": 1, "distances_Å": {"B–C": 1.534}, "bond_order": 1.11, "relaxed_force_constant_N_per_m": 435, "ligand's_intrinsic_charge_e": -0.05}], "angles_degrees": {"C–B–H": [119, 122], "H–B–H": [119]}, "centre's_charge_e": {"intrinsic": 0.01, "Bader": 1.94}, "dipole_moment_D": 1.33, "highest_filled_level_eV": -8.51, "orbital_gap_eV": 6.41, "zero_point_energy_kJ_per_mol": 164.7, "entropy_at_298_K_J_per_mol_K": 265, "strongest_harmonic_infrared_bands_[cm⁻¹,km/mol]": [[1044, 48], [1449, 57], [1661, 53], [2572, 122], [2653, 141]], "atoms_Å": "B 0.000 0.000 0.000; H 0.127 0.620 1.017; H -1.068 -0.034 -0.536; C 2.403 -0.672 0.053; C 1.221 -0.730 -0.573; H 2.512 -0.107 0.974; H 3.294 -1.172 -0.317; H 1.163 -1.308 -1.493"}}], "notes_on_the_results": {"remarks": ["The dimer is bridged by 2 H."]}, "run_times": ["search over shapes, conformers and spins, with the learned potential OrbMol-v2, 2 runs (8 to 16 atoms): 26 to 84 s each on 4 vCPUs (AMD EPYC).", "PBE0-D3(BJ) relaxations and vibrations, in the DFT code, 2 runs (8 to 16 atoms): 32 to 82 s each on 4 vCPUs (AMD EPYC).", "single points in four functionals, with PBE0's charges and bond orders, in the DFT code, 2 runs (8 to 16 atoms): 25 to 71 s each on 4 vCPUs (AMD EPYC).", "CCSD(T) in a triple-zeta basis, and MP2 in a quadruple-zeta one, in the DFT code (16 atoms): 56 s on 16 vCPUs (AMD EPYC).", "CCSD(T) in a triple-zeta basis, and MP2 in a quadruple-zeta one, in the DFT code (8 atoms): 13 s on 8 vCPUs (AMD EPYC)."]}